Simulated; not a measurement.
{"formula": "LiBr", "space_group": "Fm-3m", "property": "the elastic constants, and the bulk, shear and Young's moduli", "method": {"name": "small strains, starting from the crystal as relaxed in revPBE+D3", "program": "our DFT code", "run_in": "revPBE+D3", "as_run": ["Our DFT code strained the relaxed crystal, in revPBE+D3."], "in_general": "The cell is strained slightly along each independent direction, its atoms are relaxed, and the elastic constants are read from the stresses, in the ground state's own method and magnetic order. The moduli are Hill's means for a dense polycrystal at 0 K. They say how a perfect crystal gives at first, and nothing of when it yields or breaks. Our DFT code, VASP or ABINIT gives the forces and stresses, and our own scripts fit the constants to them. Outside our DFT code they also relax the atoms, and they correct VASP's stress for its cutoff."}, "notes": ["Our DFT code strained the relaxed crystal, in revPBE+D3."], "structure": {"cell": {"a": 5.34}, "sites": [["Li", "4a", 0, 0, 0], ["Br", "4b", 0.5, 0.5, 0.5]], "relaxed_in": "revPBE+D3", "starting_structure": "a measured one from the Crystallography Open Database"}, "values": {"bulk_modulus_in_GPa": 32, "shear_modulus_in_GPa": 24, "Young's_modulus_in_GPa": 57}, "notes_on_the_results": {"notes": ["Elastic constants in GPa (atoms relaxed under strains of about 1%): C₁₁ = 64.4, C₁₂ = 16.3, C₄₄ = 23.5.", "A polycrystal, by Hill's mean: bulk modulus 32.3 GPa, shear modulus 23.7 GPa, Young's modulus 57.2 GPa, Poisson's ratio 0.21."]}, "run_times": {"this_calculation": ["Our DFT code, revPBE+D3 relaxation in a fixed cell for the elastic constants, 2 runs (2 atoms, 8×8×8 k-mesh, 1 step): 1 to 2 s each on 4 vCPUs (Intel Xeon)."]}}